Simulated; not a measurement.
{"subject": "Segregation of F to the coincidence interface of Cu(111) with Ti-terminated TiN(111)", "series": ["Guests at the coincidence interface of Cu(111) with Ti-terminated TiN(111), in which the guest changes", "F at the interfaces of Cu (fcc), in which the other material or the faces that meet changes"], "method": "Plane-wave PAW r²SCAN, at a cutoff of 570 eV, with no spin–orbit coupling, zero-point energy or entropy. The periodic cell has 147 sites and one guest for every 0.66 nm² of the interface, 8.8 Å from its images. Its size is fixed, and its second interface, whose atoms are held, is 14.7 Å away across the Cu. The learned potential PET-MAD proposed forms at the interface from 47 starts. r²SCAN relaxed 7 of those forms, mostly the likeliest to be lowest. The perfect crystal, in a cell of 108 sites, was searched likewise. The starts had the guest both on sites and in holes, and an atom that it replaces goes to the perfect crystal. A guest beside a vacancy wasn't tried, and a large one may lie lower there. Nor was it tried on the sites of the TiN or inside that, where it may lie lower. Relaxations ran to 0.015 eV/Å, looser than the program's default, on 6 k-points with a Gaussian smearing of 0.25 eV. Each energy is a single point on 35 k-points, at a smearing of 0.15 eV, with a search for lower electronic states, extrapolated to no smearing. In those the program solves a few k-points and interpolates to the rest, which isn't its default, and the search's trials take a coarser mesh. The other cells' meshes are about as dense. The other methods are such single points on r²SCAN's lowest structures, scaled to their own volume of Cu: PBEsol (510 eV, lengths × 0.9964) and RPBE (510 eV, lengths × 1.0269). Neighbours are an element's atoms up to 1.25 times as far as its nearest. A segregation energy is a form's energy less that of the guest's lowest form in the perfect crystal, so a negative one means that the interface binds it. Whether the guest would dissolve or precipitate isn't tested.", "known_errors": "In our tests on 6 cases at interfaces, twice the area moved the lowest segregation energy by 0.04 eV on average (8% of the mean size, and at most 0.11 eV), and the change in the work of separation by 0.07 eV on average (8% of the mean size, and at most 0.18 eV). Harder searches on other potentials found a form over 0.05 eV lower, in the bulk or at the interface, in none of 20 random cases, and on the faces in 4 of 20. None of those tests had a compound wire or SiO2. ", "lab_check": "Too few measurements could be compared to pass or fail our segregation energies at interfaces. Against the only one, a loosely measured enthalpy at Al's interface with Al₂O₃, r²SCAN bound the guest too weakly, by 57% of the measured size.", "clean_interface": {"method": "r²SCAN", "surface_cells_of_wire_and_partner": [4, 3], "angle_between_their_shortest_lattice_vectors_deg": 30.0, "wire_strain_percent": 0, "partner_principal_strains_percent": [-2.4, -2.4], "wire_thickness_A": 14.7, "partner_thickness_A": 9.6, "wire_atoms_in_a_full_layer": 12, "wire_atoms_added_at_the_interface": 0, "wires_outer_layers": [{"atoms": 12, "spacing_from_the_partners_first_layer_A": 2.27}], "pairs_across_the_interface": {"Cu-N": {"shortest_A": 3.52}, "Cu-Ti": {"shortest_A": 2.5, "within_3.5_A": {"pairs_per_nm2": 54.2, "mean_A": 2.87}}}, "work_of_separation_J_m2": 3.65, "work_of_parting_one_layer_within_the_wire_J_m2": 3.0, "found_by": "learned potentials' searches over translations and the number of the wire's atoms, with the lowest forms relaxed in r²SCAN. The orientation and termination were chosen, and the interface was kept sharp."}, "in_the_perfect_crystal": [{"form": "in place of Cu", "r²SCAN": {"site_without_the_guest": {"neighbours": "12 Cu at a mean 2.53 Å", "Voronoi_volume_A3": 11.4}, "guest_off_that_site_A": 0.41, "guest_to_neighbours_A": {"Cu": [2.27, 2.3, 2.31, 2.34, 2.56, 2.56, 2.62, 2.62, 2.81, 2.83, 2.84]}, "guest_Voronoi_volume_A3": 11.7, "largest_move_of_the_host_A": 0.05, "guest_Bader_charge_e": -0.75, "guest_Hirshfeld_moment_muB": 0.0}, "PBEsol": {"guest_Hirshfeld_moment_muB": 0.0}, "RPBE": {"guest_Hirshfeld_moment_muB": 0.0}}, {"form": "interstitial", "r²SCAN": {"nearest_site_of_the_clean_cell_A": 1.54, "guest_to_neighbours_A": {"Cu": [1.92, 1.92, 1.93, 1.93]}, "guest_Voronoi_volume_A3": 9.8, "largest_move_of_the_host_A": 0.38, "guest_Bader_charge_e": -0.76, "guest_Hirshfeld_moment_muB": 0.0, "above_the_lowest_eV": 0.9}}], "at_the_interface": [{"form": "in place of Cu, on the plane (the roomiest site)", "such_places_per_nm2": 13.55, "r²SCAN": {"site_without_the_guest": {"neighbours": "9 Cu at a mean 2.54 Å and 2 Ti at a mean 2.81 Å", "Voronoi_volume_A3": 12.5}, "guest_off_that_site_A": 1.18, "guest_to_neighbours_A": {"Ti": [2.01, 2.13, 2.13], "Cu": [2.23, 2.66, 2.7], "N": [2.49]}, "guest_Voronoi_volume_A3": 12.3, "largest_move_of_the_host_A": 0.21, "guest_Bader_charge_e": -0.82, "guest_Hirshfeld_moment_muB": 0.0, "segregation_energy_eV": -1.63}, "PBEsol": {"guest_Hirshfeld_moment_muB": 0.0}, "RPBE": {"guest_Hirshfeld_moment_muB": 0.0}}, {"form": "in place of Cu, on the plane", "such_places_per_nm2": 4.52, "r²SCAN": {"site_without_the_guest": {"neighbours": "9 Cu at a mean 2.55 Å and 3 Ti at a mean 2.75 Å", "Voronoi_volume_A3": 12.3}, "guest_off_that_site_A": 1.03, "guest_to_neighbours_A": {"Ti": [2.06, 2.06, 2.06], "Cu": [2.68, 2.7, 2.7, 2.91, 2.92, 2.93]}, "guest_Voronoi_volume_A3": 12.4, "largest_move_of_the_host_A": 0.07, "guest_Bader_charge_e": -0.84, "guest_Hirshfeld_moment_muB": 0.0, "segregation_energy_eV": -1.54}}, {"form": "interstitial, on the plane", "such_places_per_nm2": 4.52, "r²SCAN": {"nearest_site_of_the_clean_cell_A": 1.96, "guest_to_neighbours_A": {"Ti": [2.04, 2.04, 2.05], "Cu": [2.24, 2.25, 2.25], "N": [2.72, 2.72, 2.72]}, "guest_Voronoi_volume_A3": 9.9, "largest_move_of_the_host_A": 0.3, "guest_Bader_charge_e": -0.85, "guest_Hirshfeld_moment_muB": 0.0, "segregation_energy_eV": -1.45}}, {"form": "interstitial, 0.1 Å from the plane, towards the TiN", "such_places_per_nm2": 4.52, "r²SCAN": {"nearest_site_of_the_clean_cell_A": 1.96, "guest_to_neighbours_A": {"Ti": [2.04, 2.04, 2.04], "Cu": [2.25, 2.25, 2.26], "N": [2.71, 2.71, 2.72]}, "guest_Voronoi_volume_A3": 9.8, "largest_move_of_the_host_A": 0.31, "guest_Bader_charge_e": -0.85, "guest_Hirshfeld_moment_muB": 0.0, "segregation_energy_eV": -1.39}}, {"form": "interstitial, on the plane", "such_places_per_nm2": 13.55, "r²SCAN": {"nearest_site_of_the_clean_cell_A": 1.39, "guest_to_neighbours_A": {"Cu": [2.02, 2.2], "Ti": [2.03, 2.04, 2.06], "N": [2.37]}, "guest_Voronoi_volume_A3": 9.6, "largest_move_of_the_host_A": 0.68, "guest_Bader_charge_e": -0.84, "guest_Hirshfeld_moment_muB": 0.0, "segregation_energy_eV": -1.05}}, {"form": "interstitial, 0.3 Å from the plane, towards the TiN", "such_places_per_nm2": 4.52, "r²SCAN": {"nearest_site_of_the_clean_cell_A": 1.33, "guest_to_neighbours_A": {"Cu": [1.96], "Ti": [1.98, 1.99, 1.99], "N": [2.64, 2.64, 2.65]}, "guest_Voronoi_volume_A3": 10.2, "largest_move_of_the_host_A": 0.63, "guest_Bader_charge_e": -0.84, "guest_Hirshfeld_moment_muB": 0.0, "segregation_energy_eV": -0.92}}, {"form": "in place of Cu, 3.2 Å from the plane (the tightest site)", "such_places_per_nm2": 4.52, "r²SCAN": {"site_without_the_guest": {"neighbours": "12 Cu at a mean 2.53 Å", "Voronoi_volume_A3": 11.4}, "guest_off_that_site_A": 0.51, "guest_to_neighbours_A": {"Cu": [2.15, 2.21, 2.25, 2.43, 2.51, 2.62, 2.66, 2.68]}, "guest_Voronoi_volume_A3": 11.7, "largest_move_of_the_host_A": 0.09, "guest_Bader_charge_e": -0.76, "guest_Hirshfeld_moment_muB": 0.0, "segregation_energy_eV": 0.0}}], "lowest_form": {"segregation_energy_eV": {"r²SCAN": -1.63, "PBEsol": -1.6, "RPBE": -1.45}, "agreement": "The methods agree on the sign. In r²SCAN, PBEsol and RPBE the interface binds the guest. They span 0.18 eV, or 11% of the largest."}, "cohesion": {"method": "The cell is parted between its two materials by 13 Å of vacuum, with a dipole correction, and relaxed. The change in the work of separation is the guest's energy on the faces less that in its lowest form at the interface (Rice and Wang's measure), so a positive one strengthens it and a negative one embrittles it. This is ideal brittle parting, with no plasticity, and it matters only as far as the guest gathers there. r²SCAN relaxed 5 of the potential's forms on the faces. The two materials stay joined at the cell's second interface.", "lab_check": "This sort missed its lab check, of the sign of a guest's effect on adhesion. With the guest in the lowest form that counted on either face, r²SCAN (in some cases r²SCAN+rVV10) had the right sign in 12 of 13 cases where it lowers a measured adhesion, and in 6 of 11 where it raises one (3 of 11 before we found values on oxides' faces unsound, and stopped counting them). With the guest kept on the wire's face those were 9 of 13 and 9 of 11. Most of the measurements are loose, and a bare face can be far more reactive than a real one.", "doubts": ["Some of these results are doubtful; see the notes after them."], "with_the_guest_on_the_face_of_the_wire": {"form": "added, 1.4 Å beyond the outermost plane of the face of Cu", "r²SCAN": {"guest_to_neighbours_A": {"Cu": [2.05, 2.05, 2.06]}, "largest_move_of_the_host_A": 0.1, "guest_Bader_charge_e": -0.72, "guest_Hirshfeld_moment_muB": 0.0, "change_in_work_function_eV": 0.21, "segregation_energy_eV": -2.42}, "PBEsol": {"guest_Hirshfeld_moment_muB": 0.0}, "RPBE": {"guest_Hirshfeld_moment_muB": 0.0}, "change_in_work_of_separation_eV_per_guest": {"r²SCAN": -0.79, "PBEsol": -0.89, "RPBE": -0.78}, "at_this_coverage": {"r²SCAN": {"J_m2": -0.19, "percent_of_the_clean_work": -5.2}}, "agreement": "The methods agree on the sign. In r²SCAN, PBEsol and RPBE it lowers the work of this parting, which isn't the easiest. They span 0.11 eV, or 12% of the largest."}, "with_the_guest_on_the_face_of_the_other_material": {"form": "added, 1.3 Å beyond the outermost plane of the face of TiN", "r²SCAN": {"guest_to_neighbours_A": {"Ti": [2.12, 2.12, 2.12]}, "largest_move_of_the_host_A": 0.02, "guest_Bader_charge_e": -0.83, "guest_Hirshfeld_moment_muB": 0.06, "change_in_work_function_eV": -0.06, "segregation_energy_eV": -4.74}, "PBEsol": {"guest_Hirshfeld_moment_muB": 0.04}, "RPBE": {"guest_Hirshfeld_moment_muB": 0.05}, "change_in_work_of_separation_eV_per_guest": {"r²SCAN": -3.11, "PBEsol": -3.29, "RPBE": -3.06}, "at_this_coverage": {"r²SCAN": {"J_m2": -0.75, "percent_of_the_clean_work": -20.6}}, "agreement": "The methods agree on the sign. In r²SCAN, PBEsol and RPBE it lowers the work of separation of the interface. They span 0.23 eV, or 7% of the largest."}, "notes_on_the_results": {"doubts": ["In r²SCAN, PBEsol and RPBE, on the faces, the cell without the guest is magnetic, and the guest can change its moments.", "The clean Cu parts more easily within itself, so this isn't where the joint would break, and its own atoms may also gain by staying on the other face."]}}, "structure": {"about": "The lowest form at the interface, relaxed in r²SCAN, in Å, from the guest outwards. The interface is normal to z.", "cell": [[7.585, 4.379, 0.0], [-7.585, 4.379, 0.0], [0.0, 0.0, 24.258]], "atoms": "F 0.00 0.00 0.00; Ti -1.58 -0.01 1.23; Ti 0.96 1.42 1.26; Ti 0.96 -1.43 1.26; Cu 1.96 0.01 -1.07; N 0.11 0.00 2.48; Cu 0.57 -2.37 -1.07; Cu 0.58 2.42 -1.05; Cu -1.99 -2.08 -1.03; Cu -2.00 2.11 -1.05; Cu 0.58 0.76 -3.05; Cu -3.19 0.01 -0.94; Cu -0.67 -1.44 -3.06; Ti -1.56 2.95 1.27; Ti -1.56 -2.95 1.27; Ti 3.45 -0.01 1.28; Cu -1.94 0.71 -3.08; N -2.40 1.46 2.42; N -2.40 -1.47 2.42; N 0.12 2.91 2.42; N 0.12 -2.91 2.42; Cu 3.07 -2.08 -1.03; Cu 3.07 2.11 -1.05; N 2.65 1.47 2.42; N 2.65 -1.47 2.42; Cu 1.82 -1.45 -3.10; Ti -0.73 1.47 3.65; Ti -0.73 -1.47 3.65; Ti 1.82 0.00 3.66; Cu -0.71 2.93 -3.09; Cu 3.12 0.72 -3.14; Ti -4.07 1.42 1.26; Ti -4.07 -1.43 1.26; Cu 4.48 0.01 -1.02; Cu 1.85 2.93 -3.12; Cu -3.22 -1.43 -3.09; Cu 0.59 -3.69 -3.11; Ti -3.25 0.00 3.65; Ti 1.81 2.92 3.64; Ti 1.81 -2.92 3.64; N -1.57 0.00 4.92; N 0.96 1.46 4.92; N 0.96 -1.46 4.92; Cu 0.57 -0.72 -5.14; Cu -0.69 1.47 -5.14; Cu -4.45 0.76 -3.10; N -4.95 0.00 2.42; Cu -1.95 -0.72 -5.14; Cu 4.37 -1.45 -3.11; Cu -5.57 0.01 -1.01; Cu 1.83 1.47 -5.16; N 5.16 0.00 2.42; Ti 4.33 1.45 3.64; Ti 4.33 -1.46 3.64; N -1.57 2.92 4.92; N -1.57 -2.92 4.92; Cu -0.68 -2.91 -5.16; N 3.49 0.00 4.92; Cu 3.10 -0.73 -5.17; Ti 0.11 0.00 6.19; Cu 1.84 -2.91 -5.16; Cu -3.21 1.47 -5.16; Cu 0.57 3.65 -5.17; Cu 5.65 0.76 -3.09; N -4.10 1.45 4.92; N -4.09 -1.46 4.91; Ti -6.65 -0.01 1.26; Ti -2.41 1.46 6.19; Ti -2.41 -1.47 6.19; Ti 0.12 2.91 6.19; Ti 0.12 -2.92 6.19; Cu -4.49 -0.72 -5.17; Ti 2.65 1.46 6.19; Ti 2.65 -1.47 6.19; Cu 4.37 1.47 -5.16; Cu 6.86 0.02 -0.93; Cu -0.70 0.01 -7.21; Cu 1.83 0.00 -7.22; Cu 0.57 -2.18 -7.22; Cu 0.56 2.19 -7.22; N 1.81 0.00 7.38; N -0.72 -1.46 7.43; N -0.72 1.46 7.43; Cu 5.63 -0.71 -5.16; Ti 6.86 0.00 3.65; Cu -1.96 -2.18 -7.22; Cu -1.96 2.20 -7.22; Cu -3.23 0.01 -7.22; Ti -4.94 0.00 6.19; Ti 5.17 0.00 6.19; N -3.25 0.00 7.38; Cu 3.09 2.19 -7.22; Cu 3.09 -2.19 -7.23; N 1.81 2.92 7.43; N 1.81 -2.92 7.43; N -6.62 0.00 4.92; Cu 4.36 0.01 -7.22; Ti -1.60 0.00 8.57; N 4.33 -1.46 7.43; N 4.33 1.46 7.43; Ti 0.98 1.43 8.57; Ti 0.98 -1.44 8.57; Ti -1.55 2.94 8.57; Ti -1.55 -2.95 8.57; Cu -5.76 0.00 -7.22; Ti 3.46 0.00 8.57; Cu 0.55 0.73 -9.28; Cu -0.71 -1.46 -9.28; Cu -1.97 0.74 -9.28; Cu 1.83 -1.46 -9.28; Ti -4.08 1.43 8.57; Ti -4.08 -1.44 8.57; Cu -0.70 2.92 -9.28; Cu 3.08 0.74 -9.28; Cu 1.82 2.92 -9.29; Cu -3.23 -1.46 -9.28; Cu 6.88 0.01 -7.22; Cu 0.55 -3.64 -9.28; N 6.86 0.00 7.38; Cu -4.50 0.73 -9.28; Cu 4.35 -1.46 -9.29; Ti -6.65 0.00 8.57; Cu -0.59 0.00 10.85; Cu 5.61 0.73 -9.28; Cu 1.81 0.00 10.78; Cu 0.47 2.30 10.85; Cu 0.48 -2.31 10.85; Cu -2.05 2.07 10.85; Cu -2.06 -2.08 10.85; Cu -3.25 0.00 10.78; Cu 0.57 -0.75 -11.34; Cu 3.00 2.07 10.85; Cu 3.00 -2.08 10.85; Cu -0.71 1.46 -11.34; Cu -1.97 -0.70 -11.34; Cu 1.78 1.45 -11.34; Cu 4.47 0.00 10.85; Cu -0.74 -2.92 -11.34; Cu 3.09 -0.70 -11.34; Cu 1.81 -2.92 -11.34; Cu -3.27 1.45 -11.34; Cu 0.56 3.68 -11.34; Cu -4.48 -0.75 -11.34; Cu -5.64 0.00 10.85; Cu 4.34 1.46 -11.34; Cu 5.63 -0.75 -11.34; Cu 6.86 0.00 10.78"}, "run_times": ["relaxations with the learned potential PET-MAD, which propose the guest's sites, 4 runs (108 to 147 atoms): 134 to 211 s each on 16 vCPUs (AMD EPYC, Intel Xeon).", "r²SCAN relaxation, 5 runs (108 to 109 atoms): 110 to 409 s each on 8 vCPUs (AMD EPYC).", "r²SCAN single point, with a search for lower electronic states, in the DFT code, 14 runs (108 to 148 atoms): 37 to 263 s each on one H100.", "r²SCAN single point, with a search for lower electronic states, in the DFT code (109 atoms): 39 s on one H200.", "PBEsol stresses of the perfect crystal, for its lattice, in the DFT code (1 atoms): 4 s on 16 vCPUs (AMD EPYC).", "PBEsol single point, with a search for lower electronic states, in the DFT code, 8 runs (108 to 148 atoms): 25 to 89 s each on one H100.", "RPBE stresses of the perfect crystal, for its lattice, in the DFT code (1 atoms): 5 s on 16 vCPUs (AMD EPYC).", "RPBE single point, with a search for lower electronic states, in the DFT code, 8 runs (108 to 148 atoms): 25 to 83 s each on one H100.", "r²SCAN relaxation, 11 runs (147 to 148 atoms): 266 to 827 s each on 16 vCPUs (AMD EPYC, Intel Xeon).", "r²SCAN single point, with a search for lower electronic states, in the DFT code (147 atoms): 1,178 s on 16 vCPUs (Intel Xeon).", "r²SCAN relaxation, 7 runs (147 to 148 atoms): 34 to 50 s each on one H100.", "r²SCAN relaxation, in which at least one calculation stopped for want of memory: 707 s on 16 vCPUs (AMD EPYC 9755)."]}